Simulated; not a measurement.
{"formula": "K4Na2Si6O15", "space_group": "C2/c", "property": "electric field gradients and quadrupole couplings", "method": {"name": "r²SCAN", "program": "dft", "known_error": "In our tests on 74 crystals, 83 quadrupole couplings of various elements lay typically 10% from the measured ones, and within 25% four times in five, though small ones can be far off."}, "notes": ["The gradients are for atoms at rest. Vzz is the tensor's principal value of largest size. A coupling is the size of eQVzz/h, for the isotope's tabulated quadrupole moment Q (Stone, IAEA, INDC(NDS)-0833, 2021). A site's number counts its element's sites in the structure's order.", "The remaining notes are on the crystal's structure and ground state.", "The gap in r²SCAN is typically 20 to 30% too narrow, by our tests."], "structure": {"cell": {"a": 19.759, "b": 7.329, "c": 12.685, "beta": 117.91}, "sites": [["K", "8f", 0.0634, 0.1257, 0.1686], ["K", "8f", 0.2479, 0.3167, 0.1634], ["Na", "8f", 0.0813, 0.4121, 0.5904], ["Si", "8f", 0.0665, 0.2463, 0.887], ["Si", "8f", 0.1507, 0.1076, 0.5007], ["Si", "8f", 0.1746, 0.4531, 0.3856], ["O", "4e", 0, 0.7249, 0.25], ["O", "8f", 0.0422, 0.3157, 0.9815], ["O", "8f", 0.0867, 0.0254, 0.8961], ["O", "8f", 0.1321, 0.3089, 0.435], ["O", "8f", 0.1441, 0.1144, 0.6194], ["O", "8f", 0.1457, 0.3434, 0.9021], ["O", "8f", 0.1596, 0.4164, 0.2545], ["O", "8f", 0.234, 0.04, 0.5144]], "relaxed_in": "r²SCAN", "starting_structure": "a measured one from the Crystallography Open Database"}, "values": {"sites": {"K1": {"Vzz_1e21_V_per_m2": -1.7, "asymmetry": 0.7, "isotope": "39K", "quadrupole_coupling_size_MHz": 2.48, "highest_NQR_line_MHz": 1.34}, "K2": {"Vzz_1e21_V_per_m2": 3.71, "asymmetry": 0.72, "isotope": "39K", "quadrupole_coupling_size_MHz": 5.4, "highest_NQR_line_MHz": 2.92}, "Na": {"Vzz_1e21_V_per_m2": 1.57, "asymmetry": 0.38, "Vzz_axis": "at 66° to its shortest bond (to O)", "isotope": "23Na", "quadrupole_coupling_size_MHz": 3.95, "highest_NQR_line_MHz": 2.02}, "Si1": {"Vzz_1e21_V_per_m2": -4.35, "asymmetry": 0.14}, "Si2": {"Vzz_1e21_V_per_m2": -4.3, "asymmetry": 0.08}, "Si3": {"Vzz_1e21_V_per_m2": -4.38, "asymmetry": 0.07}, "O1": {"Vzz_1e21_V_per_m2": 9.24, "asymmetry": 0.06, "isotope": "17O", "quadrupole_coupling_size_MHz": 5.72, "highest_NQR_line_MHz": 1.71}, "O2": {"Vzz_1e21_V_per_m2": 3.83, "asymmetry": 0.07, "isotope": "17O", "quadrupole_coupling_size_MHz": 2.37, "highest_NQR_line_MHz": 0.711}, "O3": {"Vzz_1e21_V_per_m2": 7.77, "asymmetry": 0.43, "isotope": "17O", "quadrupole_coupling_size_MHz": 4.81, "highest_NQR_line_MHz": 1.4}, "O4": {"Vzz_1e21_V_per_m2": 7.84, "asymmetry": 0.32, "isotope": "17O", "quadrupole_coupling_size_MHz": 4.85, "highest_NQR_line_MHz": 1.43}, "O5": {"Vzz_1e21_V_per_m2": 3.78, "asymmetry": 0.34, "isotope": "17O", "quadrupole_coupling_size_MHz": 2.34, "highest_NQR_line_MHz": 0.686}, "O6": {"Vzz_1e21_V_per_m2": 8.01, "asymmetry": 0.32, "isotope": "17O", "quadrupole_coupling_size_MHz": 4.96, "highest_NQR_line_MHz": 1.46}, "O7": {"Vzz_1e21_V_per_m2": 3.51, "asymmetry": 0.21, "isotope": "17O", "quadrupole_coupling_size_MHz": 2.17, "highest_NQR_line_MHz": 0.647}, "O8": {"Vzz_1e21_V_per_m2": 8.04, "asymmetry": 0.19, "isotope": "17O", "quadrupole_coupling_size_MHz": 4.98, "highest_NQR_line_MHz": 1.48}}}, "ground_state": {"method": "r²SCAN", "program": "dft", "energy_above_hull_meV_per_atom": 4, "magnetic_order": "none"}, "run_times": {"this_property": ["r²SCAN single point with electric field gradients (54 atoms, 60 k-points): 28 s on 16 vCPUs (Intel Xeon)."]}}